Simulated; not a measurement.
{"formula": "C6H8Cl2F3N3", "space_group": "Cmcm", "property": "Bader charges", "method": {"name": "r²SCAN+rVV10, with Bader's analysis of the density", "program": "our DFT code", "known_error": "In our tests on over 100 crystals, our DFT code's and VASP's mean charges of an element differed by 0.01 e in the median, and by about 0.3 e at most, in perchlorates, where our DFT code's match a calculation with all the electrons."}, "notes": ["Sites are numbered by element in the order of the structure's list, and are given only where an element's atoms differ by 0.05 e or more.", "A Bader charge is not an oxidation state: in a salt it's usually smaller, and in an alloy it also counts how the atoms share the space.", "Our own script averages the atoms' charges, and gives any maximum of the density on a bond between two like atoms of a non-metal or metalloid to those atoms.", "The remaining notes are on the crystal's structure and ground state.", "In a crystal of molecules, the gap in r²SCAN+rVV10 was typically 35 to 45% narrower than by G₀W₀ in our tests."], "values": {"mean_charges_e": {"C": 0.54, "H": 0.49, "N": -1.22, "Cl": -0.75, "F": -0.67}, "charges_of_unlike_sites_e": {"C1": 0.66, "C2": 0.64, "C3": 0.6, "C4": 0.38, "N1": -1.31, "N2": -1.18}, "mean_basin_volumes_Å3": {"C": 7.8, "H": 2.7, "N": 14.2, "Cl": 34.1, "F": 15.4}}, "structure": {"cell": {"a": 15.871, "b": 9.518, "c": 6.009}, "sites": [["C", "4c", 0, -0.0144, 0.25], ["C", "4c", 0, 0.2834, 0.25], ["C", "8g", 0.0747, 0.0605, 0.25], ["C", "8g", 0.0756, 0.2056, 0.25], ["H", "8g", 0.0541, 0.482, 0.25], ["H", "8g", 0.2067, 0.2092, 0.25], ["H", "16h", 0.1622, 0.3398, 0.1072], ["N", "4c", 0, 0.425, 0.25], ["N", "8g", 0.1556, 0.2784, 0.25], ["Cl", "8g", 0.1687, 0.6263, 0.25], ["F", "4c", 0, 0.8458, 0.25], ["F", "8g", 0.1471, -0.0106, 0.25]], "relaxed_in": "r²SCAN+rVV10", "starting_structure": "a calculated one from the Materials Cloud three-dimensional crystals database, as copied in the data set Massive Atomic Diversity"}, "ground_state": {"method": "r²SCAN+rVV10", "program": "our DFT code", "energy_above_hull_meV_per_atom": 192, "magnetic_order": "none"}, "run_times": {"this_property": ["Our DFT code, r²SCAN+rVV10 single point with Bader charges (44 atoms, 96 k-points): 20 s on 16 vCPUs (Intel Xeon)."]}}